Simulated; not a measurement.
{"formula": "BaMg2Sb2", "space_group": "P-3m1", "property": "point defect", "of": {"defect": "Sb vacancy"}, "method": {"name": "r²SCAN+rVV10 supercell at one k-point, searched from several starting structures in PBEsol, corrected for its size, and set against HSE06's band edges", "program": "VASP 6.6.1, with our DFT code for the band edges and the permittivity, and pydefect 0.10.1 for the correction", "known_error": "Seven anion vacancies' levels were 0.6 eV from measured ones on average; formation energies were 0.5 eV off for Schottky and Frenkel pairs, nearly all in halides, and a like calculation of neutral oxygen vacancies was 0.8 eV off."}, "notes": ["Charges from +3 to +1 were calculated, in a supercell of 50 atoms whose images lie 11.6 Å apart. There, at one mean-value k-point, away from Γ, VASP relaxed six defect structures with PBEsol, and then, with r²SCAN+rVV10, the best at each charge that the defect held. A relaxation stops, often at its first step in the second functional, once it is predicted to gain under 4 meV more in the first or 8 meV in the second, and that gain is counted. One that runs out of steps may have up to 50 meV left. The size correction (after Kumagai and Oba) uses a static permittivity of 13.7 to 15.5 by axis.", "The remaining notes are on the crystal's structure and ground state.", "Without spin–orbit coupling, a narrow gap in r²SCAN+rVV10 of a compound of Sb, Te, Hg or Tl can be too wide as well as too narrow.", "With spin–orbit coupling a gap in r²SCAN+rVV10 is usually too narrow, so it needn't be nearer the real one than the gap without."], "caution": "Some of these results are doubtful; see the notes after them.", "structure": {"cell": {"a": 4.773, "c": 8.145}, "sites": [["Ba", "1a", 0, 0, 0], ["Mg", "2d", "1/3", "2/3", 0.3764], ["Sb", "2d", "1/3", "2/3", 0.7316]], "relaxed_in": "r²SCAN+rVV10", "starting_structure": "a measured one from the Crystallography Open Database"}, "values": {"host_band_gap_eV": 1.36, "stable_charges": [2, 1, 0], "further_charges_may_be_stable": true, "transition_levels": [{"charges": "+2/+1", "above_valence_band_eV": 0.18, "below_conduction_band_eV": 1.18}, {"charges": "+1/0", "above_valence_band_eV": 1.34, "below_conduction_band_eV": 0.02, "kind": "shallow donor"}], "formation_energy_with_fermi_level_at_valence_band_top_eV": {"+3": 0.77, "+2": 0.58, "+1": 0.76, "0": 2.1}, "formation_energy_with_fermi_level_in_mid_gap_eV": 1.44, "growth_for_these_energies": {"favours_the_defect": "most", "chemical_potentials_from_elements_at_0_K_eV": {"Sb": -1.88}, "in_equilibrium_with": ["elemental Mg", "solid Ba₂MgSb₂ (structure by analogy)"]}, "opposite_growth": {"chemical_potentials_from_elements_at_0_K_eV": {"Sb": 0.0}, "in_equilibrium_with": ["elemental Sb"], "adds_to_formation_energy_eV": 1.88}, "unpaired_electrons": {"+2": 1, "+1": 0}, "capture_of_a_carrier": {"charge_before": 2, "captures": "electron", "zero_phonon_line_eV": 1.18, "relaxation_energy_eV": 0.34, "mean_phonon_energy_meV": 18, "huang_rhys_factor": 18.4, "classical_barrier_to_nonradiative_capture_eV": 0.53, "emission_peak_if_radiative_eV": 0.84, "emission_width_at_300_K_eV": 0.32}}, "ground_state": {"method": "r²SCAN+rVV10", "program": "our DFT code", "energy_above_hull_meV_per_atom": 0, "magnetic_order": "none"}, "notes_on_the_results": {"notes": ["Aligned by the mean electrostatic potential, HSE06's valence-band top lies 0.17 eV below r²SCAN+rVV10's, and its conduction-band bottom 0.09 eV above r²SCAN+rVV10's, whose gap is 1.10 eV with the supercell's settings. These values leave out spin–orbit coupling, which narrows the ground state's gap by 0.21 eV. Unless it is said below, a deep level stays put while those edges move, so its depth changes by that edge's shift.", "The level (+1/0) is shallow: no supercell had that charge, and a hydrogen-like model with a calculated band mass of 0.34 free-electron masses binds it by roughly 0.023 eV.", "At a charge of +2, with one unpaired electron, its 4 nearest Mg (at first 2.89 Å away) move by up to 0.3 Å outwards, and its 3 nearest Ba (at first 3.52 Å away) move about 0.05 Å outwards. At a charge of +1, its 4 nearest Mg (at first 2.89 Å away) move about 0.05 Å inwards, and its 3 nearest Ba (at first 3.52 Å away) move about 0.05 Å outwards.", "At a charge of +2 the defect can capture an electron from the conduction-band bottom, which frees 1.18 eV. The atoms then move, by 3.1 amu^½ Å in mass-weighted distance, and give 0.34 eV to phonons, so the emission peaks at 0.84 eV. Of that relaxation, 0.08 eV is the correction for the cell's size, mostly for the ions' polarisation beyond it. The motion and its forces are only those within the cell. By the forces that set off that motion, the phonons' mean energy is 18 meV, and so the Huang–Rhys factor is 18. That makes the band 0.18 eV wide at half its height in the cold, and 0.32 eV at 300 K. The two states' parabolas cross 0.53 eV up, which is the classical barrier to capture without light. Any error in HSE06's gap passes into these energies. Stiff modes rule the phonons' mean energy, so the Huang–Rhys factor is a lower bound. In our tests in GaN, this method's emission peaks were 0.15 to 0.9 eV too low.", "No run was made at a charge of 0, so a deeper state there isn't ruled out. No run was made at a negative charge, since the search stops where PBEsol shows no level of the defect's own for more electrons, so such a state isn't ruled out. That near the valence-band top, and at so high a charge, (+2/+1) may not lie in the gap at all, given the error of the correction for the cell's size. No search was made for a distortion that traps its electron on the host's atoms, and one so light is taken to stay free.", "The remaining notes are on the crystal's structure and ground state.", "Learned potentials relaxed some other structures of this formula and put them higher, and DFT didn't calculate them, so one may still be lower."]}, "run_times": {"this_property": ["Our DFT code, r²SCAN single point, 2 runs (5 atoms): 6 s (75 k-points) and 9 s (288 k-points) on 4 vCPUs.", "Our DFT code, r²SCAN single point with band energies, 3 runs (5 atoms, 75 k-points): from 7 s (bands at 18 k-points) to 12 s (bands at 68 k-points) on 4 vCPUs (AMD EPYC), summing to 30 s.", "Our DFT code, HSE06 single point with band energies (5 atoms, 144 k-points, bands at 2 k-points): 50 s on 16 vCPUs (AMD EPYC).", "Our DFT code, r²SCAN single point with band energies (5 atoms, 144 k-points, bands at 4 k-points): 7 s on 4 vCPUs (AMD EPYC).", "Our DFT code, r²SCAN DFPT Γ-point phonons, permittivity and Born charges with their ground state (5 atoms, 144 k-points, 405-point k-mesh for the density and further k-points of its own for the field's response): 33 s on 16 vCPUs (AMD EPYC).", "pydefect, finite-size charge corrections, 11 runs: 2 to 3 s each on 4 vCPUs (AMD EPYC), summing to 23 s.", "Its runs, timed or not, include those on the perfect crystal, and any on an element, but not those behind its hull of competing phases."]}}